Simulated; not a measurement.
{"formula": "CsPbI3", "space_group": "Pm-3m", "property": "effective masses", "method": {"name": "r²SCAN+rVV10 without spin–orbit coupling or phonons, as the bare bands' conductivity masses, averaged over each edge's carriers at 300 K", "program": "The DFT code and BoltzTraP2 26.3.1"}, "notes": ["The distance to the next band is the least at one k-point, among the states within 0.1 eV of the edge.", "Spin–orbit coupling on its heavy atoms can change the masses markedly.", "The remaining notes are on the crystal's structure and ground state.", "A real form can lie above another if it is made at high pressure or temperature. DFT can also misrank two forms, as r²SCAN puts rutile above anatase, and hcp Co above bcc.", "The ground state's two gaps alone don't show whether spin–orbit coupling has inverted the bands.", "Without spin–orbit coupling, the gap in r²SCAN+rVV10 of a compound of Pb, Bi or Po can be far wider than the real one, as it is in PbTe and Bi₂Te₃.", "With spin–orbit coupling a gap in r²SCAN+rVV10 is usually too narrow, unless the bands are inverted, so it needn't be nearer the real one than the gap without."], "caution": "Some of these results are doubtful; see the notes after them.", "values": {"electron_mass_mₑ": 0.21, "electron_density_of_states_mass_mₑ": 0.73, "effective_density_of_conduction_states_at_300_K_per_cm3": 1.6e+19, "conduction_bottom_at": "R", "distance_to_the_next_conduction_band_eV": 0.0, "hole_mass_mₑ": 0.15, "hole_density_of_states_mass_mₑ": 0.14, "effective_density_of_valence_states_at_300_K_per_cm3": 1.3e+18, "valence_top_at": "R", "distance_to_the_next_valence_band_eV": 0.99}, "structure": {"cell": {"a": 6.269}, "sites": [["Cs", "1a", 0, 0, 0], ["Pb", "1b", 0.5, 0.5, 0.5], ["I", "3c", 0, 0.5, 0.5]], "relaxed_in": "r²SCAN+rVV10", "starting_structure": "a calculated one from the Materials Project"}, "ground_state": {"method": "r²SCAN+rVV10", "program": "dft", "energy_above_hull_meV_per_atom": 59, "magnetic_order": "none"}, "notes_on_the_results": {"notes": ["Three bands meet at the conduction bottom, to within 5 meV.", "The remaining notes are on the crystal's structure and ground state.", "The crystal lies 59 meV per atom above another structure of this formula, a measured one (COD 4127358) in space group Pnma."], "on_the_method": {"known_error": "Spin–orbit coupling takes much of this crystal's gap, so these masses can be far off, which our tests don't cover."}}, "run_times": {"this_property": ["r²SCAN+rVV10 single point with band energies, 3 runs (5 atoms, 54 k-points): from 6 s (bands at 19 k-points) to 15 s (bands at 63 k-points) on 4 vCPUs (AMD EPYC), summing to 29 s.", "r²SCAN+rVV10 single point with band energies, 4 runs (5 atoms, 54 k-points): from 6 s (bands at 146 k-points) to 8 s (bands at 320 k-points) on 16 vCPUs (AMD EPYC), summing to 29 s.", "BoltzTraP2, band interpolation and Boltzmann transport (5 atoms, 4 bands, 453 irreducible k-points): 12 s on 4 vCPUs (AMD EPYC).", "Together these used 10 vCPU-minutes."]}}